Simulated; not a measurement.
{"formula": "Ag2ZnBr2Cl2", "space_group": "Pmn2_1", "property": "relaxed structure and formation energy", "method": {"name": "r²SCAN+rVV10", "program": "dft", "known_error": "On compounds with a large volume per atom in our tests, it missed measured formation enthalpies by 0.06 eV per atom and volumes by 1.7% on average. Its competing phases and elements may have used any of our builds. Put on one zero, their energies agreed within 0.13 meV per atom in nine of ten, but about one magnetic run in fifty ended in another state."}, "notes": ["The hull is built from a list of measured and predicted phases of these elements, in the same method. Most of those were relaxed by a learned potential and then loosely by DFT, which in a few left the potential's cell as it was.", "In our tests the cohesive energies of 22 transition metals missed by 0.4 eV per atom on average, and a compound carries its elements' errors in proportion.", "A label such as Cl1 counts that element's sites, in the structure's order.", "The formation energy is relative to fcc Ag, hcp Zn, solid Br₂ and Cl₂ molecules.", "Our list of phases has no other structure of this formula, so none was compared.", "r²SCAN+rVV10 puts Cu's and Ag's filled d levels too high, so such a compound's gap is typically 1 to 2 eV too narrow, and can close."], "caution": "Some of these results are doubtful; see the notes after them.", "structure": {"cell": {"a": 7.644, "b": 7.388, "c": 6.434}, "sites": [["Ag", "4b", 0.206, 0.1922, 0], ["Zn", "2a", 0, 0.6855, 0.0197], ["Br", "4b", 0.2632, 0.8414, 0.9181], ["Cl", "2a", 0, 0.4219, 0.8362], ["Cl", "2a", 0, 0.6468, 0.3659]], "relaxed_in": "r²SCAN+rVV10", "before_relaxation": {"source": "a calculated one, made by putting other elements into a structure from the Materials Project or the Crystallography Open Database and relaxing it with the learned potential PET-OMat", "space_group": "Pmn2_1", "cell": {"a": 8.523, "b": 7.217, "c": 6.852}, "sites": [["Ag", "4b", 0.2467, 0.1863, 0], ["Zn", "2a", 0, 0.6711, 0.0064], ["Br", "4b", 0.2417, 0.8202, 0.8963], ["Cl", "2a", 0, 0.3727, 0.8849], ["Cl", "2a", 0, 0.6698, 0.3429]]}}, "values": {"formation_energy_eV_per_atom": -0.805, "energy_above_hull_meV_per_atom": 54, "cohesive_energy_eV_per_atom": 2.75, "band_gap_eV": 2.58, "gap_is_direct": true, "least_direct_gap_eV": 2.58, "density_g_per_cm3": 4.68, "volume_Å3_per_atom": 25.95, "magnetic_order": "none", "dimensions_of_bonding": 3, "is_polar": true, "nearest_neighbours_Å": {"Zn–Cl": 2.25, "Zn–Br": 2.41, "Ag–Cl": 2.54}, "neighbours": {"Ag": "2 Cl at 2.54 and 2.69 Å, 2 Br at 2.68 and 2.71 Å and 1 Ag at 3.15 Å [AgCl₂Br₂, with angles of 95 to 132°]", "Zn": "2 Cl at 2.25 and 2.28 Å and 2 Br at 2.41 Å [ZnCl₂Br₂ tetrahedron, angles 106 to 114°]", "Br": "1 Zn at 2.41 Å and 2 Ag at 2.68 and 2.71 Å", "Cl1": "1 Zn at 2.28 Å and 2 Ag at 2.54 Å", "Cl2": "1 Zn at 2.25 Å and 2 Ag at 2.69 Å"}, "shortest_distances_of_other_pairs_Å": {"Ag–Zn": 3.93}, "lowest_mixture_of_other_formulas": [{"formula": "AgBr", "space_group": "Fm-3m", "share_of_atoms": 0.571, "formation_energy_eV_per_atom": -0.436, "structure_is_from": "the Materials Project"}, {"formula": "ZnCl2", "space_group": "P4_2/nmc", "share_of_atoms": 0.429, "formation_energy_eV_per_atom": -1.424, "structure_is_from": "the Materials Project"}], "energy_above_that_mixture_meV_per_atom": 54}, "notes_on_the_results": {"notes": ["DFT reaches this structure both by itself and after a learned potential has taken the relaxation's first steps. No distortion of lower symmetry was looked for, except any that an order of spins or orbitals brings, so the crystal may be unstable against one.", "The crystal's relaxation moved far from the starting structure.", "Through its 2 Br and 2 Cl, Ag shares corners with 4 Ag (Ag–Cl/Br–Ag 76 to 114°) and 4 Zn. Through its 2 Br and 2 Cl, Zn shares corners with 8 Ag.", "No moments survive from a start with parallel spins.", "The band gap is direct, at Γ."]}, "run_times": {"relaxation_and_ground_state": ["The learned potential PET-MAD, first guess at the structure, which DFT may not use (14 atoms): 13 s on 4 vCPUs (AMD EPYC).", "r²SCAN+rVV10 single point, 2 runs (14 atoms, spin-polarised): 19 s (24 k-points) and 36 s (36 k-points) on 4 vCPUs.", "r²SCAN+rVV10 single point (14 atoms, 120 k-points): 3 s on one H100 GPU.", "r²SCAN+rVV10 relaxation (14 atoms, 36 k-points, 11 steps): 6 s on one H100 GPU.", "r²SCAN+rVV10 relaxation, 2 runs (14 atoms, 2 steps): 11 s (3×3×3 k-mesh) and 12 s (36 k-points) on 16 vCPUs (AMD EPYC).", "r²SCAN+rVV10 relaxation (14 atoms, 3×3×3 k-mesh, 10 steps): 23 s on 4 vCPUs (AMD EPYC 9R45).", "r²SCAN+rVV10 single point with band energies (14 atoms, 36 k-points, bands at 55 k-points): 44 s on 4 vCPUs (Intel Xeon 6975P-C).", "r²SCAN+rVV10 single point with band energies (14 atoms, 36 k-points, bands at 4 k-points): 3 s on one H100 GPU.", "Together these used 15 vCPU-minutes and 12 s of an H100."]}}